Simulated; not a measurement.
{"formula": "Ba2AuSb", "space_group": "Fm-3m", "property": "spin–orbit splittings at the band edges", "method": {"name": "r²SCAN with spin–orbit coupling", "program": "dft", "known_error": "In our tests on 11 semiconductors with no atom heavier than tellurium, r²SCAN's split-off energies were typically 5% under the measured ones (in Carrier and Wei, arXiv:cond-mat/0403409), while its gaps are usually too narrow, and its spin splittings have had only one test against measurement (Sakano et al., arXiv:1205.3005)."}, "notes": ["The bands, and so the gap, were made self-consistent with spin–orbit coupling, with no atom moved.", "The crystal has an inversion, which with time reversal keeps every level twofold, so no band's spins are split.", "Coordinates of k are in the reciprocal axes of the conventional cell.", "The remaining notes are on the crystal's structure and ground state.", "Without spin–orbit coupling, a narrow gap in r²SCAN+rVV10 of a compound of Sb, Te, Hg or Tl can be too wide as well as too narrow."], "structure": {"cell": {"a": 8.199}, "sites": [["Ba", "8c", 0.25, 0.25, 0.25], ["Au", "4a", 0, 0, 0], ["Sb", "4b", 0.5, 0.5, 0.5]], "relaxed_in": "r²SCAN+rVV10", "starting_structure": "a calculated one from the Open Quantum Materials Database"}, "values": {"r²SCAN_gap_without_the_coupling_eV": 0.89, "r²SCAN_gap_with_the_coupling_eV": 0.83, "valence_top_at": "L", "conduction_bottom_at": "near k = (0.43, 0.01, 0.01)", "valence_spin_splitting_meV": 0, "valence_spin_splitting_coefficient_α_eV_Å": 0, "conduction_spin_splitting_meV": 0, "conduction_spin_splitting_coefficient_α_eV_Å": 0}, "ground_state": {"method": "r²SCAN+rVV10", "program": "dft", "energy_above_hull_meV_per_atom": 13, "magnetic_order": "none"}, "notes_on_the_results": {"notes": ["Without the coupling, neither edge is a threefold level that lies clear of the other bands, so no split-off energy is given."]}, "run_times": {"this_property": ["r²SCAN single point, 2 runs (4 atoms): 6 s (4×4×4 k-mesh) and 7 s (7×7×7 k-mesh) on 4 vCPUs (AMD EPYC).", "r²SCAN single point with band energies, 5 runs (4 atoms, 4×4×4 k-mesh): from 7 s (bands at 11 k-points) to 10 s (bands at 39 k-points) on 4 vCPUs (AMD EPYC), summing to 44 s.", "r²SCAN+SOC single point with band energies (4 atoms, 4×4×4 k-mesh, with a search for the band edges over many further k-points): 12 s on 16 vCPUs (AMD EPYC).", "Together these used 7.0 vCPU-minutes."]}}